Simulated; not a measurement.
{"formula": "HgGeS", "space_group": "P3m1", "property": "second-order optical susceptibility", "method": {"name": "r²SCAN perturbation theory to third order, for the electrons at low frequency with the ions held, on the structure from r²SCAN+rVV10", "program": "The DFT code, with our own scripts for the figures over directions", "known_error": "In our tests on CdTe, ZnGeP₂, GaAs and ZnO, whose gaps in r²SCAN are under 1.5 eV, the largest entries were 1.2, 1.2, 1.35 and 3.2 times those measured with infrared light (ZnO's by Zu et al., arXiv:2304.14532), and a smaller entry was far rougher."}, "notes": ["The response has local fields but no excitons, and keeps r²SCAN's own gap, which is about 1.2 eV on its k-mesh, though a mesh can miss the band edges.", "d is half of χ⁽²⁾, in Voigt's notation with x along a and z along c. Symmetry, and Kleinman's at low frequency, gives the entries that aren't listed, and all change sign in the inverted crystal.", "A powder's d is Kurtz and Perry's root mean square over orientations, which ignores phase matching. The largest d is a size, without its sign.", "The tests that give the known error had no compound of Hg.", "The values leave out spin–orbit coupling.", "The remaining notes are on the crystal's structure and ground state.", "Without spin–orbit coupling, a narrow gap in r²SCAN+rVV10 of a compound of Sb, Te, Hg or Tl can be too wide as well as too narrow."], "values": {"powder_d_pm_per_V": 42.6, "largest_d_with_pump_and_harmonic_polarised_alike_pm_per_V": 62.0, "light_polarised_for_that_d": "at θ = 85° from z and φ = 30° from x", "d_pm_per_V": {"d22": -61.3, "d31": 5.18, "d33": -4.33}, "refractive_indices_for_light_polarised": {"across c": 3.487, "along c": 2.989}, "miller_ratio_pm_per_V": 0.042}, "structure": {"cell": {"a": 3.438, "c": 7.331}, "sites": [["Hg", "1a", 0, 0, 0], ["Ge", "1b", "1/3", "2/3", 0.3986], ["S", "1c", "2/3", "1/3", 0.5833]], "relaxed_in": "r²SCAN+rVV10", "starting_structure": "a calculated one from the Alexandria database"}, "ground_state": {"method": "r²SCAN+rVV10", "program": "dft", "energy_above_hull_meV_per_atom": 83, "magnetic_order": "none"}, "notes_on_the_results": {"notes": ["Miller's ratio is the powder's d over the cube of the mean linear susceptibility. The run bounds its own numerical error at 0.05 pm/V in an entry of d."]}, "run_times": {"this_property": ["r²SCAN DFPT Raman tensors and χ⁽²⁾ with their ground state (3 atoms, 196 k-points, 2,916-point k-mesh for the density and further k-points of its own for the field's response): 1.9 min on 16 vCPUs (AMD EPYC)."]}}